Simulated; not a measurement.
{"formula": "Cd(IO3)2", "space_group": "P2_12_12_1", "property": "effective masses", "method": {"name": "r²SCAN+rVV10 without spin–orbit coupling or phonons, as the bare bands' conductivity masses, averaged over each edge's carriers at 300 K", "program": "The DFT code and BoltzTraP2 26.3.1", "known_error": "We have no test on bands as narrow as its holes', whose masses depend strongly on the functional, and whose real carriers often hop as small polarons, while in our tests the electrons' masses of 12 semiconductors were 8% off HSE06's."}, "notes": ["The layers lie in the ab plane.", "A carrier's mass is the harmonic mean over directions.", "The distance to the next band is the least at one k-point, among the states within 0.1 eV of the edge.", "Spin–orbit coupling on its heavy atoms can change the masses markedly.", "Coordinates of k are in the reciprocal axes of the conventional cell.", "The remaining notes are on the crystal's structure and ground state.", "A real form can lie above another if it is made at high pressure or temperature. DFT can also misrank two forms, as r²SCAN puts rutile above anatase, and hcp Co above bcc.", "The gap in r²SCAN+rVV10 is typically 20 to 30% too narrow, by our tests."], "values": {"electron_mass_mₑ": 1.5, "electron_masses_by_direction_mₑ": {"along b": 1.1, "along c": 1.2, "along a": 5.5}, "electron_mass_within_layers_mₑ": 1.8, "electron_density_of_states_mass_mₑ": 1.8, "effective_density_of_conduction_states_at_300_K_per_cm3": 5.8e+19, "conduction_bottom_at": "Γ", "distance_to_the_next_conduction_band_eV": 0.03, "hole_mass_mₑ": 3.1, "hole_masses_by_direction_mₑ": {"along b": 2.1, "along c": 2.2, "along a": 15}, "hole_mass_within_layers_mₑ": 3.7, "hole_density_of_states_mass_mₑ": 7.9, "effective_density_of_valence_states_at_300_K_per_cm3": 5.6e+20, "valence_top_at": "near k = (0.2, 0.3, 0)", "distance_to_the_next_valence_band_eV": 0.0}, "structure": {"cell": {"a": 5.534, "b": 5.833, "c": 17.258}, "sites": [["Cd", "4a", 0.2071, 0.1744, 0.0936], ["I", "4a", 0.0367, 0.86, 0.9226], ["I", "4a", 0.2492, 0.7239, 0.2896], ["O", "4a", 0.0176, 0.0411, 0.2095], ["O", "4a", 0.0431, 0.4749, 0.837], ["O", "4a", 0.0449, 0.6039, 0.5156], ["O", "4a", 0.108, 0.4936, 0.6627], ["O", "4a", 0.1388, 0.8786, 0.3759], ["O", "4a", 0.2237, 0.1852, 0.5478]], "relaxed_in": "r²SCAN+rVV10", "starting_structure": "a measured one from the Crystallography Open Database"}, "ground_state": {"method": "r²SCAN+rVV10", "program": "dft", "energy_above_hull_meV_per_atom": 6, "magnetic_order": "none"}, "notes_on_the_results": {"notes": ["The remaining notes are on the crystal's structure and ground state.", "The crystal lies 6 meV per atom above another structure of this formula, one from the Materials Project in space group Pca2_1."]}, "run_times": {"this_property": ["r²SCAN+rVV10 single point with band energies, 6 runs (36 atoms, 18 k-points): from 29 s (bands at 27 k-points) to 3.9 min (bands at 320 k-points) on 16 vCPUs (AMD EPYC), summing to 14 min.", "r²SCAN+rVV10 single point with band energies (36 atoms, 18 k-points, bands at 2 k-points): 33 s on 4 vCPUs (AMD EPYC).", "BoltzTraP2, band interpolation and Boltzmann transport (36 atoms, 13 bands, 604 irreducible k-points): 12 s on 4 vCPUs (AMD EPYC).", "Together these used 3.7 vCPU-hours."]}}